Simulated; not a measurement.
{"formula": "NiGe2", "space_group": "Cmce", "property": "dilute substitutional solute", "of": {"solute": "In"}, "method": {"name": "r²SCAN supercell, relaxed in a fixed cell and corrected for its strain", "program": "dft", "known_error": "In pure non-magnetic metals, plain r²SCAN missed 22 measured heats of solution by 0.13 eV on average and up to 0.5, 32 changes of volume by 0.6 Å³ and up to 3.8, with transition metals' the worst, and 18 bindings with a vacancy by 0.07 eV and up to 0.2, and all three heats at saturation were 0.3 to 0.7 eV too high; no compound was checked."}, "notes": ["One atom of In took the place of one of Ge or Ni in a supercell of 72 atoms that repeats every 10.8 Å, and the atoms were relaxed in the fixed cell. Each of three unlike sites was calculated.", "An element's sites are numbered in the order in which the structure lists them.", "The remaining notes are on the crystal's structure and ground state.", "A real form can lie above another if it is made at high pressure or temperature. DFT can also misrank two forms, as r²SCAN puts rutile above anatase, and hcp Co above bcc."], "values": {"replaces": "Ge", "site": ["Ge", "8e", 0.25, 0.2445, 0.25], "heat_of_solution_from_its_element_eV": -0.16, "chemical_potential_of_the_replaced_atom_for_that_heat_from_its_element_eV": 0.0, "heat_of_solution_at_saturation_eV": -0.12, "change_of_volume_Å3_per_solute_atom": 5.3}, "structure": {"cell": {"a": 10.806, "b": 5.74, "c": 5.731}, "sites": [["Ni", "8d", 0.1156, 0, 0], ["Ge", "8e", 0.25, 0.2445, 0.25], ["Ge", "8f", 0, 0.1546, 0.3434]], "relaxed_in": "r²SCAN", "starting_structure": "a calculated one from the Materials Project"}, "ground_state": {"method": "r²SCAN", "program": "dft", "energy_above_hull_meV_per_atom": 89, "magnetic_order": "none"}, "notes_on_the_results": {"notes": ["Its heat of solution on Ge1 is −0.16 eV, counted from tetragonal In (space group I4/mmm), so dissolving it gives off heat. By these energies the host lies above a mixture of other phases, and so can't grow in equilibrium. The conditions that those would set stand in for its growth, with a chemical potential, counted from the element at 0 K, of 0.00 eV for Ge. The heat would be −0.02 eV on Ge2 and 2.03 eV on Ni. At saturation the heat on Ge1 is −0.12 eV, with chemical potentials, counted from the elements at 0 K, of −0.04 eV for In and 0.00 eV for Ge, in equilibrium with elemental Ge, solid NiGe from the Materials Project and solid Ni₃In₇ from the Materials Project. With little or no cost even then, it may dissolve far beyond the dilute limit, or form a compound that isn't listed. The host lies 89 meV per atom above its competing phases of other formulas, and is taken as level with them for the chemical potentials, which is a convention: setting them by the host and some of those phases could move a heat by many times that much.", "With the In on Ge1, relaxing moves the nearest atoms: 4 Ni by 0.11 Å outwards; 6 Ge by 0.02 Å outwards. The In ends 0.02 Å off the site, and as nearest neighbours has 4 Ni at 2.61 Å and 6 Ge at 2.83 to 2.90 Å. By the cell's stress and the host's bulk modulus, each atom of In would swell the crystal by 5.3 Å³, or 36% of a mean atom's volume. This state has no moments, and no run started with one on the solute.", "On Ge2 the In would change the volume by +5.8 Å³, and has 4 Ni at 2.63 Å and 7 Ge at 2.62 to 3.09 Å. On Ni it would change the volume by +23.2 Å³, and has 1 Ni at 2.59 Å and 8 Ge at 2.67 to 2.82 Å.", "No site between the atoms was calculated. Each cell was relaxed again after the In had been pushed 0.3 Å off its place, so that no symmetry could hold it. That gained no more than 0.02 eV. A lower form may still have been missed. Zero-point motion and the entropy of vibrations are left out.", "The remaining notes are on the crystal's structure and ground state.", "Another structure of this formula, one built by analogy with a form of NiSi₂, in space group Fm-3m, lies 26 meV per atom below the crystal."]}, "run_times": {"this_property": ["Choice of a supercell: 3 s on 16 vCPUs (AMD EPYC).", "r²SCAN single point (12 atoms, 864 k-points): 17 s on 16 vCPUs (AMD EPYC).", "r²SCAN single point, 8 runs: from 12 s (12 atoms, 864 k-points) to 5.0 min (72 atoms, 144 k-points) on 16 vCPUs (AMD EPYC), summing to 19 min.", "r²SCAN relaxation in a fixed cell, 9 runs (72 atoms, 16 k-points): from 52 s (4 steps) to 1.8 min (5 steps) on 16 vCPUs (AMD EPYC), summing to 12 min.", "Together these used 8.4 vCPU-hours.", "Its runs, timed or not, include those on the perfect crystal, but not any shared ones behind its elements' energies and its competing phases."]}}